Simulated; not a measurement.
{"formula": "PrPd2O4", "space_group": "I4_1/a", "property": "orbital make-up of the electronic states", "method": {"name": "r²SCAN, with Löwdin's projections of the states", "program": "our DFT code", "known_error": "In our tests on 61 crystals, our DFT code and VASP agreed within 0.05 eV on a centre and 1 point on a share nine times in ten, but another choice of orbitals often changes a share by 10 to 60% of itself, and typically moves a centre by 0.1 eV, or by 0.3 for an early metal's d and 0.7 for a metal's p."}, "notes": ["Our DFT code projects the states on free atoms' orbitals, made orthogonal by Löwdin's method, and our own script averages over energy, so counts and shares are approximate.", "A shell's centre is the mean energy of the middle 80% of its filled states, over all its element's atoms, and its marks are the means around their 10% and 90% points. Its count includes its share of the bonds, so a formally empty shell has one too.", "What a shell has below the lowest energy that is counted, as in the 2s bands of N, O and F, is left out, so its count can be short.", "Energies are from the Fermi level, and states are counted down to −12 eV. A shell may have gaps between its marks, so its centre is a mean and needn't be a level. Weight in a distant band can pull a mark far out, and the centre too.", "Densities of states are of both spins, and are converged to about 5%, except beside narrow peaks and in dips. Those at the Fermi level are averaged over about 0.1 eV, so beside a steep edge they take in its tail.", "The rest of the states lies in shells that aren't named, such as most elements' outer s, or in no orbital, as between the atoms. Most metals' empty p shells aren't projected on, so their neighbours' counts and shares take in part of that weight.", "The d shell of Pr is wide enough to take in part of the neighbours' states, so its weight in the filled states and at the Fermi level can be too high.", "The remaining notes are on the crystal's structure and ground state.", "Pr is calculated as trivalent, with its 4f electrons held in the core, so their moment and levels are left out. Its PAW file is pslibrary's, regenerated with an added f projector that was set by agreement with VASP.", "Without a U, r²SCAN can turn an insulating oxide or halide with moments into a metal.", "r²SCAN can give a metal moments that are too large, or that the real one lacks, and can choose the wrong order."], "caution": "The crystal's structure or ground state is in some doubt; see the notes after the results.", "values": {"filled_shells": {"Pr 5d": {"electrons_per_atom": 1.2, "centre_eV": -3.63, "lower_mark_eV": -5.8, "upper_mark_eV": -1.0}, "Pd 4d": {"electrons_per_atom": 8.4, "centre_eV": -2.78, "lower_mark_eV": -5.6, "upper_mark_eV": -0.6}, "O 2p": {"electrons_per_atom": 4.9, "centre_eV": -3.32, "lower_mark_eV": -5.7, "upper_mark_eV": -0.8}}, "states_at_the_fermi_level_per_eV_per_atom": 0.55, "mean_states_per_eV_per_atom_in_ranges_from_the_fermi_level": {"−1.5 to 0 eV": 1.01, "−0.3 to 0 eV": 0.63, "0 to 0.3 eV": 0.37, "0 to 1.5 eV": 0.094}, "shares_at_the_fermi_level_percent": {"Pd 4d": 53, "O 2p": 40, "Pr 5d": 1, "the rest": 5}, "states_at_the_fermi_level_per_eV_per_atom_of_its_element": {"Pr 5d": 0.055, "Pd 4d": 1.03, "O 2p": 0.38}}, "structure": {"origin_choice": 2, "cell": {"a": 5.904, "c": 10.231}, "sites": [["Pr", "4a", 0, 0.25, 0.125], ["Pd", "8d", 0, 0, 0.5], ["O", "16f", 0.1487, 0.0466, 0.3248]], "relaxed_in": "r²SCAN", "starting_structure": "a calculated one from the Materials Project"}, "ground_state": {"method": "r²SCAN", "program": "our DFT code", "energy_above_hull_meV_per_atom": 0, "magnetic_order_without_4f_moments": "ferromagnetic", "kind_of_order_is_decided_in_this_method": false}, "notes_on_the_results": {"notes": ["Within 1.5 eV of the Fermi level the density of states, per eV and atom and averaged over about 0.1 eV, is highest (1.56) at −1.20 eV. It stays above half of that from −1.88 to −0.78 eV, which reaches beyond those 1.5 eV. Within 1.5 eV of the Fermi level it is lowest (0.000) at +1.15 eV.", "The remaining notes are on the crystal's structure and ground state.", "The magnetic order is undecided, since the runs disagree on how the lowest states rank."]}, "run_times": {"this_property": ["Our DFT code, r²SCAN single point with density of states, 3 runs (14 atoms, 13×13×13 k-mesh for the density of states, spin-polarised): from 55 s (7×7×7 k-mesh) to 2.4 min (11×11×11 k-mesh) on 16 vCPUs (AMD EPYC), summing to 4.3 min."]}}